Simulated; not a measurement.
{"material": "amorphous Y₀.₇Si₀.₃O₁.₆₅ on Ga₂AsSb", "family": "amorphous insulators on silicon, germanium and other cubic channels", "design": {"channel": "Ga2AsSb", "host": "Y", "guest": "Si", "share": 0.3, "nitrogen": 0}, "what": "one periodic stack of amorphous Y₀.₇Si₀.₃O₁.₆₅ and Ga₂AsSb(001), with two interfaces", "formula": "Ga48Y38As20O101Sb20Si16", "method": "A stack is periodic, with two abrupt interfaces on Ga₂AsSb(001), and has no native oxide, interlayer, hydrogen or fixed charge. Both of the channel's faces end in Ga. The insulator has just enough extra anions to take the electrons of the faces' cut bonds. The channel is an unstrained, ordered cell of eight atoms, and not a random alloy. The insulator was melted and quenched between the faces by the learned potential PET-MAD, with every mass set to 25 u, under restraints that keep the channel whole, its back bonds free of anions, the anions apart and the film unpolarised. Then r²SCAN relaxed it for up to about eight steps at one k-point, with the channel's inner planes held, and lined up the two sides by the potentials at their atoms. The insulator's edges are medians over 6 cells of the glass alone, which PET-MAD quenched and r²SCAN relaxed. They are from PBE0 with 1/ε∞ of exact exchange, in one snapshot of PET-MAD's zero-point and 300 K vibrations. The channel's edges are HSE06's at r²SCAN's lattice, with the valence edge raised as spin–orbit coupling raises r²SCAN's. The code is our DFT code, but for the channel's lattice and spin–orbit shift and the glass's ε∞, which are VASP's.", "check_against_measurements": {"summary": "This method failed its check, against internal photoemission from one group on 12 channels and photoemission from seven groups on silicon. Between channels, a change in the insulator's conduction edge over the channel's valence edge was 0.68 eV off (root mean square), where 0.5 was allowed and predicting no change gives 0.70. A change of insulator was 0.69 eV off for electrons, against 0.64, and 0.87 for holes, against 0.92. Without silica, both were about twice as far off as predicting no change. Against internal photoemission, the conduction edges of insulators other than silica lay 0.5 eV too low on silicon, on average, and 0.5 eV too high on germanium. Barriers for holes were 0.7 eV too high on average, and Al₂O₃'s and HfO₂'s on silicon 0.9 to 2.3 eV too high. Nine of the alloy channels weren't compared, SiGe among them. The channel's gap, which the barrier for electrons subtracts, is unchecked, as are the density, the permittivity and the bonds.", "properties": {}}, "caveats": ["The potential feels no long-range field, and it sets where the ions near the interface end up, and so the interface's dipole. Melting eight pairs again in r²SCAN moved their mean barriers by up to 0.7 eV, and the standard errors leave that out.", "A stack has a gap if r²SCAN gives it over 0.3 eV at its one k-point. The others are averaged in, and the mean is unsound if they are the majority.", "By our own rule, a cell is partly crystallised if its cations' strongest Bragg peak is over half a perfect crystal's. Glassy ones have 0.15 to 0.4 of it, and some lie between.", "The hybrid's gaps of these glasses can miss those of real films by about 2 eV either way. Silica's is 9.9 eV against a measured 8.9 (Afanas'ev and Stesmans, 2000)."], "this_stack": {"electron_barrier_ev": 2.445, "hole_barrier_ev": 3.701, "r2scan_gap_at_one_k_point_ev": 1.177}, "mean_of_all_stacks": {"electron_barrier_ev": 2.534, "hole_barrier_ev": 3.611, "percent_with_a_gap": 100.0}, "partly_crystallised": false, "strongest_bragg_peak_of_the_cations": 0.189, "mean_atom_of_the_channel_faces": {"bonds_to_insulator_anions": 2.062, "bonds_to_insulator_cations": 0.0, "bonds_along_the_face": 0.0, "share_with_under_four_bonds": 0.0}, "largest_force_left_ev_angstrom": 0.348, "quench_ps": 13.8, "structure_from_learned_potential": {"lattice_angstrom": [[11.814, 0.0, 0.0], [0.0, 11.814, 0.0], [0.0, 0.0, 33.353]], "sites_fractional": [["Ga", 0.0112, 0.0207, 0.4455], ["Ga", 0.2314, 0.2277, 0.4633], ["Ga", 0.9659, 0.4678, 0.4386], ["Ga", 0.25, 0.7964, 0.4459], ["Ga", 0.5529, 0.055, 0.4439], ["Ga", 0.741, 0.2789, 0.4361], ["Ga", 0.5118, 0.5175, 0.4414], ["Ga", 0.7273, 0.723, 0.449], ["As", 0.1261, 0.3706, 0.4018], ["Sb", 0.373, 0.1381, 0.4047], ["As", 0.1189, 0.8879, 0.399], ["Sb", 0.3703, 0.6469, 0.4015], ["As", 0.6188, 0.3917, 0.3931], ["Sb", 0.8745, 0.1346, 0.3997], ["As", 0.6332, 0.8822, 0.4053], ["Sb", 0.8712, 0.6303, 0.3974], ["Ga", 0.0133, 0.2528, 0.3545], ["Ga", 0.2459, 0.008, 0.3563], ["Ga", 0.0126, 0.7526, 0.3545], ["Ga", 0.2404, 0.5043, 0.3568], ["Ga", 0.5068, 0.2511, 0.3548], ["Ga", 0.745, 0.9997, 0.3562], ["Ga", 0.5142, 0.759, 0.3565], ["Ga", 0.7426, 0.5062, 0.3518], ["As", 0.125, 0.125, 0.3099], ["Sb", 0.375, 0.375, 0.3099], ["As", 0.125, 0.625, 0.3099], ["Sb", 0.375, 0.875, 0.3099], ["As", 0.625, 0.125, 0.3099], ["Sb", 0.875, 0.375, 0.3099], ["As", 0.625, 0.625, 0.3099], ["Sb", 0.875, 0.875, 0.3099], ["Ga", 0.0087, 0.0, 0.2656], ["Ga", 0.2413, 0.25, 0.2656], ["Ga", 0.0087, 0.5, 0.2656], ["Ga", 0.2413, 0.75, 0.2656], ["Ga", 0.5087, 0.0, 0.2656], ["Ga", 0.7413, 0.25, 0.2656], ["Ga", 0.5087, 0.5, 0.2656], ["Ga", 0.7413, 0.75, 0.2656], ["As", 0.125, 0.375, 0.2214], ["Sb", 0.375, 0.125, 0.2214], ["As", 0.125, 0.875, 0.2214], ["Sb", 0.375, 0.625, 0.2214], ["As", 0.625, 0.375, 0.2214], ["Sb", 0.875, 0.125, 0.2214], ["As", 0.625, 0.875, 0.2214], ["Sb", 0.875, 0.625, 0.2214], ["Ga", 0.0087, 0.25, 0.1771], ["Ga", 0.2413, 0.0, 0.1771], ["Ga", 0.0087, 0.75, 0.1771], ["Ga", 0.2413, 0.5, 0.1771], ["Ga", 0.5087, 0.25, 0.1771], ["Ga", 0.7413, 0.0, 0.1771], ["Ga", 0.5087, 0.75, 0.1771], ["Ga", 0.7413, 0.5, 0.1771], ["As", 0.125, 0.125, 0.1328], ["Sb", 0.375, 0.375, 0.1328], ["As", 0.125, 0.625, 0.1328], ["Sb", 0.375, 0.875, 0.1328], ["As", 0.625, 0.125, 0.1328], ["Sb", 0.875, 0.375, 0.1328], ["As", 0.625, 0.625, 0.1328], ["Sb", 0.875, 0.875, 0.1328], ["Ga", 0.013, 0.0012, 0.0861], ["Ga", 0.2408, 0.2493, 0.088], ["Ga", 0.0128, 0.5012, 0.088], ["Ga", 0.238, 0.7501, 0.0855], ["Ga", 0.5103, 0.9985, 0.0871], ["Ga", 0.7349, 0.2527, 0.0899], ["Ga", 0.5036, 0.5053, 0.0869], ["Ga", 0.7399, 0.7513, 0.0884], ["As", 0.1414, 0.3888, 0.0443], ["Sb", 0.3725, 0.1199, 0.0437], ["As", 0.1279, 0.8707, 0.0378], ["Sb", 0.3776, 0.6333, 0.0371], ["As", 0.6234, 0.379, 0.0445], ["Sb", 0.877, 0.1406, 0.0476], ["As", 0.6265, 0.8734, 0.0415], ["Sb", 0.8885, 0.6404, 0.046], ["Ga", 0.0059, 0.2825, 0.0054], ["Ga", 0.2736, 0.9717, 0.995], ["Ga", 0.9933, 0.7662, 0.9872], ["Ga", 0.2878, 0.4771, 0.9901], ["Ga", 0.4916, 0.2644, 0.0028], ["Ga", 0.7784, 0.9801, 0.0071], ["Ga", 0.5271, 0.7415, 0.9908], ["Ga", 0.7288, 0.5341, 0.01], ["O", 0.1836, 0.2488, 0.9259], ["O", 0.1096, 0.7263, 0.6702], ["O", 0.314, 0.9292, 0.8156], ["Si", 0.855, 0.1026, 0.7435], ["O", 0.369, 0.348, 0.9789], ["O", 0.4905, 0.4423, 0.6958], ["Y", 0.1554, 0.5663, 0.5986], ["Y", 0.3849, 0.2567, 0.9201], ["Si", 0.8145, 0.3594, 0.746], ["Si", 0.3556, 0.502, 0.8977], ["Si", 0.895, 0.0248, 0.5292], ["O", 0.5997, 0.4938, 0.6092], ["O", 0.6704, 0.6316, 0.8644], ["O", 0.8649, 0.5678, 0.6562], ["O", 0.0042, 0.3566, 0.8482], ["Y", 0.1795, 0.5229, 0.7865], ["O", 0.3111, 0.8823, 0.4863], ["O", 0.7359, 0.185, 0.865], ["O", 0.4954, 0.5172, 0.7985], ["Y", 0.2567, 0.2933, 0.5681], ["O", 0.7088, 0.0052, 0.6445], ["O", 0.8974, 0.0334, 0.7056], ["O", 0.9299, 0.9579, 0.5709], ["O", 0.3297, 0.3035, 0.7292], ["Si", 0.8342, 0.6991, 0.669], ["O", 0.7471, 0.3297, 0.642], ["Si", 0.6883, 0.9287, 0.7819], ["O", 0.3227, 0.5164, 0.6225], ["Y", 0.2194, 0.0249, 0.5183], ["Y", 0.935, 0.4006, 0.6229], ["O", 0.088, 0.4752, 0.651], ["O", 0.0826, 0.39, 0.5748], ["Si", 0.5142, 0.8347, 0.5901], ["O", 0.9264, 0.1553, 0.5259], ["O", 0.2674, 0.5504, 0.9326], ["O", 0.4399, 0.8776, 0.6282], ["Y", 0.9844, 0.3326, 0.5235], ["O", 0.5446, 0.0097, 0.4958], ["O", 0.6992, 0.6908, 0.6802], ["O", 0.9599, 0.2145, 0.6355], ["O", 0.573, 0.9476, 0.568], ["O", 0.4468, 0.7801, 0.7021], ["Y", 0.1383, 0.6899, 0.9059], ["O", 0.8443, 0.3776, 0.4649], ["O", 0.7717, 0.0405, 0.7752], ["Si", 0.4157, 0.8537, 0.9242], ["O", 0.2304, 0.7494, 0.6019], ["Si", 0.9722, 0.4906, 0.8556], ["Y", 0.2875, 0.8062, 0.6643], ["O", 0.3043, 0.3891, 0.8766], ["O", 0.0085, 0.6121, 0.9552], ["Y", 0.8038, 0.1581, 0.6598], ["O", 0.7929, 0.5064, 0.9585], ["O", 0.9176, 0.4225, 0.7255], ["Y", 0.4313, 0.0656, 0.834], ["O", 0.5302, 0.1892, 0.9554], ["O", 0.62, 0.6166, 0.9819], ["Y", 0.2238, 0.5062, 0.4835], ["O", 0.0594, 0.1491, 0.9834], ["O", 0.9154, 0.4966, 0.8989], ["Y", 0.1745, 0.2674, 0.8592], ["Y", 0.5964, 0.847, 0.6745], ["Y", 0.0591, 0.831, 0.6017], ["O", 0.3946, 0.8939, 0.9705], ["O", 0.2747, 0.5634, 0.5414], ["O", 0.8384, 0.4079, 0.5602], ["O", 0.4725, 0.4582, 0.9167], ["O", 0.1304, 0.1027, 0.4677], ["O", 0.4337, 0.3519, 0.5624], ["Y", 0.187, 0.9676, 0.8787], ["Y", 0.6275, 0.8128, 0.8609], ["O", 0.6248, 0.4182, 0.5211], ["O", 0.3765, 0.5984, 0.8627], ["Si", 0.6309, 0.2746, 0.8551], ["O", 0.6922, 0.4242, 0.7406], ["O", 0.0809, 0.112, 0.8292], ["Si", 0.9286, 0.4989, 0.9477], ["O", 0.2129, 0.3332, 0.7967], ["Y", 0.0015, 0.7344, 0.508], ["Y", 0.6363, 0.5419, 0.9194], ["Y", 0.6629, 0.3423, 0.5798], ["O", 0.6065, 0.1719, 0.5497], ["O", 0.3118, 0.6585, 0.7914], ["Y", 0.9344, 0.7308, 0.8129], ["Si", 0.4261, 0.6244, 0.8174], ["Y", 0.494, 0.2876, 0.504], ["O", 0.764, 0.8281, 0.803], ["O", 0.7665, 0.0538, 0.9576], ["O", 0.8723, 0.7957, 0.6357], ["Si", 0.08, 0.0813, 0.7817], ["O", 0.0626, 0.6758, 0.7728], ["O", 0.1308, 0.8696, 0.54], ["Y", 0.0405, 0.8712, 0.7041], ["O", 0.5864, 0.9604, 0.8136], ["Si", 0.1236, 0.1347, 0.9421], ["Y", 0.1872, 0.8165, 0.7898], ["Y", 0.8952, 0.214, 0.8327], ["Y", 0.2867, 0.4139, 0.6755], ["O", 0.3304, 0.1845, 0.5064], ["Y", 0.762, 0.9023, 0.5963], ["O", 0.906, 0.7326, 0.7098], ["O", 0.2463, 0.2681, 0.6359], ["O", 0.9594, 0.1499, 0.7711], ["O", 0.7531, 0.0051, 0.5329], ["O", 0.6062, 0.31, 0.8093], ["O", 0.5097, 0.7512, 0.9313], ["Y", 0.6923, 0.4913, 0.8182], ["O", 0.5247, 0.2024, 0.874], ["O", 0.6179, 0.8991, 0.7413], ["O", 0.1811, 0.123, 0.5721], ["O", 0.0463, 0.8242, 0.9353], ["O", 0.7484, 0.9241, 0.8898], ["O", 0.1836, 0.1396, 0.7574], ["O", 0.6241, 0.1951, 0.4591], ["O", 0.8708, 0.8678, 0.9834], ["Y", 0.4366, 0.8393, 0.761], ["O", 0.826, 0.3392, 0.7944], ["O", 0.4074, 0.4378, 0.4725], ["O", 0.0873, 0.5668, 0.8532], ["O", 0.9758, 0.382, 0.9646], ["Si", 0.2769, 0.2408, 0.7675], ["O", 0.2946, 0.1244, 0.872], ["O", 0.6279, 0.7816, 0.6105], ["Y", 0.6362, 0.0739, 0.9152], ["O", 0.0201, 0.6745, 0.567], ["O", 0.8157, 0.7042, 0.4953], ["O", 0.1672, 0.3344, 0.499], ["O", 0.0074, 0.5172, 0.49], ["O", 0.6706, 0.3957, 0.8748], ["O", 0.242, 0.8518, 0.7297], ["O", 0.0777, 0.8151, 0.849], ["Y", 0.2796, 0.7553, 0.5375], ["Y", 0.7687, 0.5155, 0.5064], ["O", 0.2204, 0.0338, 0.9461], ["Y", 0.1259, 0.1338, 0.6327], ["O", 0.3899, 0.1914, 0.789], ["O", 0.4888, 0.9449, 0.8954], ["O", 0.9448, 0.9498, 0.4907], ["O", 0.5018, 0.7381, 0.814], ["O", 0.1286, 0.9517, 0.6525], ["Y", 0.0294, 0.5733, 0.702], ["Si", 0.616, 0.0423, 0.5347], ["O", 0.4559, 0.7421, 0.5612], ["O", 0.0563, 0.9506, 0.7703], ["O", 0.7966, 0.2221, 0.7268], ["O", 0.2935, 0.8221, 0.9032], ["Y", 0.5014, 0.368, 0.7537], ["O", 0.0393, 0.0789, 0.9069], ["O", 0.1726, 0.6924, 0.48], ["Y", 0.4464, 0.5338, 0.5768], ["Y", 0.8992, 0.9504, 0.9261], ["Y", 0.6544, 0.4946, 0.6705], ["O", 0.8822, 0.5525, 0.8247], ["O", 0.6338, 0.5989, 0.463], ["O", 0.1905, 0.5053, 0.7257]]}, "structure_after_r2scan": {"lattice_angstrom": [[11.814, 0.0, 0.0], [0.0, 11.814, 0.0], [0.0, 0.0, 33.353]], "sites_fractional": [["Ga", 0.0044, 0.0151, 0.4448], ["Ga", 0.2222, 0.2235, 0.4619], ["Ga", 0.9592, 0.4658, 0.4394], ["Ga", 0.2476, 0.7877, 0.4455], ["Ga", 0.547, 0.0499, 0.4446], ["Ga", 0.7348, 0.2744, 0.4374], ["Ga", 0.5055, 0.5136, 0.4419], ["Ga", 0.7221, 0.7179, 0.4501], ["As", 0.1214, 0.3695, 0.4028], ["Sb", 0.3703, 0.1346, 0.4051], ["As", 0.1155, 0.8839, 0.3995], ["Sb", 0.3701, 0.645, 0.4007], ["As", 0.6148, 0.389, 0.394], ["Sb", 0.8707, 0.1342, 0.4], ["As", 0.6315, 0.8811, 0.4063], ["Sb", 0.8673, 0.6288, 0.3979], ["Ga", 0.0109, 0.2507, 0.3546], ["Ga", 0.2439, 0.0052, 0.3565], ["Ga", 0.0104, 0.7501, 0.3545], ["Ga", 0.2384, 0.5026, 0.3572], ["Ga", 0.5037, 0.2482, 0.3549], ["Ga", 0.7435, 0.9985, 0.3562], ["Ga", 0.5145, 0.7587, 0.3563], ["Ga", 0.7398, 0.5033, 0.3522], ["As", 0.125, 0.125, 0.3099], ["Sb", 0.375, 0.375, 0.3099], ["As", 0.125, 0.625, 0.3099], ["Sb", 0.375, 0.875, 0.3099], ["As", 0.625, 0.125, 0.3099], ["Sb", 0.875, 0.375, 0.3099], ["As", 0.625, 0.625, 0.3099], ["Sb", 0.875, 0.875, 0.3099], ["Ga", 0.0087, 0.0, 0.2656], ["Ga", 0.2413, 0.25, 0.2656], ["Ga", 0.0087, 0.5, 0.2656], ["Ga", 0.2413, 0.75, 0.2656], ["Ga", 0.5087, 0.0, 0.2656], ["Ga", 0.7413, 0.25, 0.2656], ["Ga", 0.5087, 0.5, 0.2656], ["Ga", 0.7413, 0.75, 0.2656], ["As", 0.125, 0.375, 0.2214], ["Sb", 0.375, 0.125, 0.2214], ["As", 0.125, 0.875, 0.2214], ["Sb", 0.375, 0.625, 0.2214], ["As", 0.625, 0.375, 0.2214], ["Sb", 0.875, 0.125, 0.2214], ["As", 0.625, 0.875, 0.2214], ["Sb", 0.875, 0.625, 0.2214], ["Ga", 0.0087, 0.25, 0.1771], ["Ga", 0.2413, 0.0, 0.1771], ["Ga", 0.0087, 0.75, 0.1771], ["Ga", 0.2413, 0.5, 0.1771], ["Ga", 0.5087, 0.25, 0.1771], ["Ga", 0.7413, 0.0, 0.1771], ["Ga", 0.5087, 0.75, 0.1771], ["Ga", 0.7413, 0.5, 0.1771], ["As", 0.125, 0.125, 0.1328], ["Sb", 0.375, 0.375, 0.1328], ["As", 0.125, 0.625, 0.1328], ["Sb", 0.375, 0.875, 0.1328], ["As", 0.625, 0.125, 0.1328], ["Sb", 0.875, 0.375, 0.1328], ["As", 0.625, 0.625, 0.1328], ["Sb", 0.875, 0.875, 0.1328], ["Ga", 0.0115, 0.0037, 0.0874], ["Ga", 0.2421, 0.2469, 0.0876], ["Ga", 0.0176, 0.4971, 0.0871], ["Ga", 0.2441, 0.7446, 0.0852], ["Ga", 0.5135, 0.9934, 0.0871], ["Ga", 0.7334, 0.2544, 0.0903], ["Ga", 0.503, 0.5042, 0.0866], ["Ga", 0.7443, 0.7488, 0.0871], ["As", 0.139, 0.3778, 0.0414], ["Sb", 0.3767, 0.117, 0.0445], ["As", 0.1358, 0.8786, 0.0418], ["Sb", 0.377, 0.6208, 0.0342], ["As", 0.6208, 0.3756, 0.044], ["Sb", 0.8718, 0.1383, 0.0483], ["As", 0.6246, 0.8655, 0.0401], ["Sb", 0.893, 0.6334, 0.0438], ["Ga", 0.0068, 0.2591, 0.0038], ["Ga", 0.2805, 0.9687, 0.9963], ["Ga", 0.9987, 0.7843, 0.997], ["Ga", 0.2862, 0.4561, 0.9885], ["Ga", 0.4937, 0.2553, 0.0004], ["Ga", 0.7711, 0.9836, 0.0075], ["Ga", 0.5329, 0.7226, 0.9885], ["Ga", 0.7337, 0.5222, 0.0094], ["O", 0.1692, 0.227, 0.9242], ["O", 0.1088, 0.7104, 0.6725], ["O", 0.2929, 0.9085, 0.8204], ["Si", 0.8392, 0.0817, 0.743], ["O", 0.3677, 0.3285, 0.9753], ["O", 0.4828, 0.4206, 0.6954], ["Y", 0.143, 0.5631, 0.6005], ["Y", 0.3702, 0.2062, 0.9219], ["Si", 0.8052, 0.3388, 0.7448], ["Si", 0.3582, 0.476, 0.9], ["Si", 0.8838, 0.0192, 0.5277], ["O", 0.5886, 0.4793, 0.6105], ["O", 0.6721, 0.6091, 0.8635], ["O", 0.8715, 0.5543, 0.6524], ["O", 0.0041, 0.3391, 0.8454], ["Y", 0.1712, 0.5054, 0.7886], ["O", 0.3074, 0.8724, 0.4868], ["O", 0.7295, 0.1603, 0.8619], ["O", 0.4865, 0.4933, 0.7984], ["Y", 0.2446, 0.2817, 0.5654], ["O", 0.7044, 0.9893, 0.6425], ["O", 0.8798, 0.013, 0.7048], ["O", 0.9207, 0.9509, 0.5688], ["O", 0.3202, 0.2852, 0.7276], ["Si", 0.8324, 0.6802, 0.6668], ["O", 0.7389, 0.3147, 0.6421], ["Si", 0.6798, 0.9022, 0.7824], ["O", 0.3166, 0.55, 0.6328], ["Y", 0.2159, 0.0166, 0.5164], ["Y", 0.9305, 0.3864, 0.6231], ["O", 0.0874, 0.4604, 0.652], ["O", 0.0726, 0.3821, 0.5751], ["Si", 0.51, 0.8199, 0.5905], ["O", 0.9147, 0.1504, 0.5257], ["O", 0.265, 0.5232, 0.9339], ["O", 0.4395, 0.8529, 0.6306], ["Y", 0.9735, 0.3276, 0.5229], ["O", 0.5326, 0.006, 0.4967], ["O", 0.6981, 0.6663, 0.6774], ["O", 0.9543, 0.2023, 0.6358], ["O", 0.5629, 0.9357, 0.5686], ["O", 0.4594, 0.7275, 0.6996], ["Y", 0.1299, 0.6566, 0.9123], ["O", 0.8384, 0.3737, 0.4663], ["O", 0.7561, 0.0187, 0.7743], ["Si", 0.408, 0.8422, 0.9258], ["O", 0.2212, 0.7488, 0.601], ["Si", 0.9588, 0.468, 0.8552], ["Y", 0.2954, 0.7504, 0.6641], ["O", 0.3177, 0.3534, 0.8828], ["O", 0.0128, 0.5596, 0.9489], ["Y", 0.7972, 0.1418, 0.6583], ["O", 0.7968, 0.4672, 0.9619], ["O", 0.9055, 0.4017, 0.7222], ["Y", 0.4228, 0.0394, 0.8321], ["O", 0.5293, 0.168, 0.9554], ["O", 0.6376, 0.6101, 0.9779], ["Y", 0.22, 0.4969, 0.4851], ["O", 0.0663, 0.1226, 0.986], ["O", 0.8873, 0.4559, 0.8962], ["Y", 0.1748, 0.2487, 0.8587], ["Y", 0.5967, 0.8219, 0.6739], ["Y", 0.0556, 0.8338, 0.5982], ["O", 0.3937, 0.8833, 0.9723], ["O", 0.2637, 0.5531, 0.5453], ["O", 0.8301, 0.399, 0.5612], ["O", 0.4813, 0.4699, 0.9186], ["O", 0.1235, 0.0969, 0.4675], ["O", 0.4169, 0.3519, 0.5628], ["Y", 0.1833, 0.9394, 0.8761], ["Y", 0.6156, 0.7867, 0.8637], ["O", 0.6186, 0.4066, 0.5212], ["O", 0.3519, 0.5638, 0.8609], ["Si", 0.6215, 0.2468, 0.8523], ["O", 0.6833, 0.4057, 0.7408], ["O", 0.0723, 0.093, 0.8275], ["Si", 0.9262, 0.4553, 0.9443], ["O", 0.2158, 0.3173, 0.7971], ["Y", 0.9959, 0.7191, 0.5069], ["Y", 0.6541, 0.5123, 0.9178], ["Y", 0.6565, 0.3325, 0.5799], ["O", 0.5927, 0.1629, 0.552], ["O", 0.3072, 0.637, 0.7899], ["Y", 0.9281, 0.7097, 0.8156], ["Si", 0.4151, 0.5976, 0.8185], ["Y", 0.4849, 0.2824, 0.5046], ["O", 0.7604, 0.8056, 0.803], ["O", 0.7659, 0.0433, 0.9557], ["O", 0.8691, 0.7861, 0.6369], ["Si", 0.0705, 0.0637, 0.7798], ["O", 0.0562, 0.6555, 0.7741], ["O", 0.1225, 0.861, 0.5367], ["Y", 0.0164, 0.8574, 0.6986], ["O", 0.5789, 0.9312, 0.8146], ["Si", 0.1199, 0.1107, 0.9425], ["Y", 0.1807, 0.7991, 0.7867], ["Y", 0.8905, 0.1962, 0.832], ["Y", 0.2801, 0.4051, 0.676], ["O", 0.3206, 0.1806, 0.5066], ["Y", 0.7569, 0.8886, 0.5943], ["O", 0.8987, 0.7104, 0.7088], ["O", 0.2414, 0.2672, 0.6334], ["O", 0.9461, 0.1261, 0.7702], ["O", 0.7417, 0.9994, 0.5332], ["O", 0.5962, 0.2812, 0.8064], ["O", 0.5082, 0.7449, 0.9306], ["Y", 0.6838, 0.4685, 0.8165], ["O", 0.5175, 0.1747, 0.8726], ["O", 0.6128, 0.8683, 0.7412], ["O", 0.1764, 0.1081, 0.5724], ["O", 0.0357, 0.7935, 0.9418], ["O", 0.7376, 0.8966, 0.8928], ["O", 0.1692, 0.1294, 0.7554], ["O", 0.617, 0.191, 0.4603], ["O", 0.8758, 0.8775, 0.9895], ["Y", 0.4356, 0.79, 0.7572], ["O", 0.8195, 0.3187, 0.793], ["O", 0.4009, 0.434, 0.4736], ["O", 0.0685, 0.552, 0.8567], ["O", 0.9725, 0.334, 0.9577], ["Si", 0.2693, 0.2225, 0.7661], ["O", 0.2863, 0.1033, 0.8698], ["O", 0.6263, 0.7647, 0.6082], ["Y", 0.6324, 0.0536, 0.914], ["O", 0.0152, 0.6692, 0.5672], ["O", 0.8083, 0.698, 0.4972], ["O", 0.1566, 0.327, 0.4995], ["O", 0.9994, 0.5148, 0.4912], ["O", 0.6596, 0.3685, 0.8716], ["O", 0.2702, 0.8241, 0.7305], ["O", 0.0662, 0.8029, 0.8475], ["Y", 0.2719, 0.7462, 0.5369], ["Y", 0.7591, 0.5097, 0.5074], ["O", 0.2339, 0.0285, 0.9463], ["Y", 0.1213, 0.1275, 0.6328], ["O", 0.3794, 0.1641, 0.7862], ["O", 0.4736, 0.9345, 0.8956], ["O", 0.9321, 0.9462, 0.4891], ["O", 0.4924, 0.7099, 0.8177], ["O", 0.0936, 0.9502, 0.6506], ["Y", 0.0241, 0.5562, 0.7031], ["Si", 0.6044, 0.0343, 0.5359], ["O", 0.4478, 0.7289, 0.5618], ["O", 0.0578, 0.9342, 0.7645], ["O", 0.7844, 0.2026, 0.726], ["O", 0.2856, 0.8026, 0.9071], ["Y", 0.4912, 0.3448, 0.7536], ["O", 0.0385, 0.0435, 0.9098], ["O", 0.1718, 0.6806, 0.4796], ["Y", 0.4333, 0.5292, 0.582], ["Y", 0.8924, 0.9263, 0.9274], ["Y", 0.6447, 0.4748, 0.6715], ["O", 0.8732, 0.5287, 0.823], ["O", 0.628, 0.5941, 0.4641], ["O", 0.1832, 0.4872, 0.7279]]}, "definitions": "The barrier for holes is the channel's valence edge less the insulator's, and that for electrons is the insulator's conduction edge less the channel's. By our own rule, the glass's valence edge passes over one filled level for every 20 anions, which in oxides usually puts it 0.2 to 0.7 eV under the highest, and with nitrogen can put it further. Its conduction edge passes over up to as many empty levels that are spread over fewer than ten atoms.", "run_times": ["r²SCAN and HSE06 on the channel's crystal in our DFT code (8 atoms): 91 s on 16 vCPUs (AMD EPYC).", "melt, quench and vibrations of the glass with PET-MAD, 6 runs (106 atoms): 1,943 to 2,225 s each on 4 vCPUs (AMD EPYC).", "r²SCAN relaxation of the glass in our DFT code, 6 runs (106 atoms): 108 to 1,017 s each on 16 vCPUs (AMD EPYC, Intel Xeon).", "levels of the glass in our DFT code, once with HSE06 and twice with dielectric-dependent PBE0, 6 runs (106 atoms): 289 to 596 s each on 16 vCPUs (AMD EPYC, Intel Xeon).", "melt and quench of the insulator on the channel with PET-MAD, 10 runs (243 atoms): 502 to 1,318 s each on 16 vCPUs (AMD EPYC, Intel Xeon).", "r²SCAN relaxation of the stack in our DFT code, 10 runs (243 atoms): 240 to 669 s each on 16 vCPUs (AMD EPYC, Intel Xeon)."]}